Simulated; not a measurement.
{"formula": "V5Mo2Ir", "space_group": "I4/mmm", "property": "Bader charges", "method": {"name": "r²SCAN, with Bader's analysis of the density", "program": "our DFT code", "known_error": "In our tests on over 100 crystals, our DFT code's and VASP's mean charges of an element differed by 0.01 e in the median, and by about 0.3 e at most, in perchlorates, where our DFT code's match a calculation with all the electrons."}, "notes": ["Sites are numbered by element in the order of the structure's list, and are given only where an element's atoms differ by 0.05 e or more.", "A Bader charge is not an oxidation state: in a salt it's usually smaller, and in an alloy it also counts how the atoms share the space.", "Our own script averages the atoms' charges, and gives any maximum of the density on a bond between two like atoms of a non-metal or metalloid to those atoms.", "Electrons between the atoms, as in an electride, count as an atom's unless the density has a maximum there.", "The values leave out spin–orbit coupling."], "structure": {"cell": {"a": 6.038, "c": 6.052}, "sites": [["V", "2a", 0, 0, 0], ["V", "8f", 0.25, 0.25, 0.25], ["Mo", "4c", 0, 0.5, 0], ["Ir", "2b", 0, 0, 0.5]], "relaxed_in": "r²SCAN", "starting_structure": "a calculated one from the Alexandria database"}, "values": {"mean_charges_e": {"V": 0.66, "Mo": -0.59, "Ir": -2.14}, "charges_of_unlike_sites_e": {"V1": 0.44, "V2": 0.72}, "mean_basin_volumes_Å3": {"V": 10.8, "Mo": 17.3, "Ir": 21.7}}, "ground_state": {"method": "r²SCAN", "program": "our DFT code", "energy_above_hull_meV_per_atom": 16, "magnetic_order": "none"}, "run_times": {"this_property": ["Our DFT code, r²SCAN single point with Bader charges (8 atoms, 768 k-points): 20 s on 4 vCPUs (AMD EPYC)."]}}